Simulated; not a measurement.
{"formula": "BaBiSbO6", "space_group": "P-31c", "property": "point defect", "of": {"defect": "Sb on Bi's site"}, "method": {"name": "DD-RSH-CAM supercell at one k-point, with the atoms held where r²SCAN left them after a search in PBEsol, and corrected for its size", "program": "VASP 6.6.1, with our DFT code for the band gap and the permittivities, and pydefect 0.10.1 for the correction"}, "notes": ["Charges from +2 to −2 were calculated, in a supercell of 54 atoms whose images lie 9.5 Å apart. There, at one mean-value k-point, away from Γ, VASP relaxed 15 defect structures with PBEsol, and then, with r²SCAN, the best at each charge that the defect held. A relaxation stops, often at its first step in the second functional, once it is predicted to gain under 4 meV more in the first or 8 meV in the second, and that gain is counted. One that runs out of steps may have up to 50 meV left. The size correction (after Kumagai and Oba) uses a static permittivity of 8.1 to 11.6 by axis.", "An electron that might trap itself beside it wasn't sought. This Sb has no valence electron left to give once the defect's charge is 0, so at +2 the further holes are on the host's atoms. Only the nearest neighbours are listed, so longer bonds may be left out.", "In our tests on nine oxides of Zn, Cd or main-group metals, DD-RSH-CAM's gap was always wider than the measured one, by 0.7 eV on average. So this gap may be too wide, and levels may lie nearer one edge or both than is given.", "The remaining notes are on the crystal's structure and ground state.", "The gap in r²SCAN is typically 20 to 30% too narrow, by our tests."], "caution": "Some of these results are doubtful; see the notes after them.", "values": {"host_band_gap_eV": 4.94, "stable_charges": null, "transition_levels": [{"charges": "+2/+1", "above_valence_band_eV": null, "below_conduction_band_eV": null}, {"charges": "+1/0", "above_valence_band_eV": null, "below_conduction_band_eV": null}, {"charges": "0/-2", "above_valence_band_eV": null, "below_conduction_band_eV": null}]}, "structure": {"cell": {"a": 5.469, "c": 11.574}, "sites": [["Ba", "2b", 0, 0, 0], ["Bi", "2c", "1/3", "2/3", 0.25], ["Sb", "2d", "2/3", "1/3", 0.25], ["O", "12i", 0.0149, 0.39, 0.6507]], "relaxed_in": "r²SCAN", "starting_structure": "a calculated one from the Alexandria database"}, "ground_state": {"method": "r²SCAN", "program": "our DFT code", "energy_above_hull_meV_per_atom": 3, "magnetic_order": "none"}, "notes_on_the_results": {"notes": ["VASP then ran DD-RSH-CAM on four of the defect's structures and on the perfect cell, with the atoms held. Those are the states that were stable in r²SCAN or might become so, and the hybrid hasn't tested any other charge. The valence-band top is the perfect cell's highest level, moved by r²SCAN's step from its k-point to the true top, and the gap of 4.9 eV is DD-RSH-CAM's by our DFT code. These values leave out spin–orbit coupling, which widens the ground state's gap by 0.03 eV. DD-RSH-CAM's share of exact exchange falls from 100% at short range to 28% at long range, which is the inverse of the crystal's electronic permittivity, and is half way between at 0.4 Å.", "As the Fermi level rises through the gap, the defect's charge seems to go from +2 to +1, then 0, then −2. (+2/+1) isn't settled, and came out 1.02 eV above the valence-band top and 3.93 eV below the conduction-band bottom. (+1/0) isn't settled, and came out 1.79 eV above the valence-band top and 3.15 eV below the conduction-band bottom. (0/−2) isn't settled: at a charge of −1, its hole might trap itself in so polar a crystal, and no distortion that would trap it was calculated. Whatever that state's energy, the charges 0 and −2 cross 4.60 eV above the valence-band top and 0.34 eV below the conduction-band bottom. The charge of 0 may not be stable at all, since the state at a charge of −1 may lie lower.", "Counting from the valence-band top, the study from r²SCAN's energies, in HSE06's gap of 3.4 eV, has (+1/0) at 0.91 eV. That puts (+1/0) 2.45 eV below HSE06's conduction-band bottom. That study's energy at a charge of +1 isn't plain r²SCAN's, whose self-interaction tends to spread a carrier. The trapped hole's energy is taken from its orbital, as calculated in the same structure without that carrier.", "At a charge of 0, it has 6 O at 2.01 Å, where Bi had 6 O at 2.11 Å. At a charge of +1, with one unpaired electron and 85% of the atoms' spin on two O, it has 6 O at 1.97 to 2.03 Å, where Bi had 6 O at 2.11 Å. At a charge of −2, it has 6 O at 1.98 Å, where Bi had 6 O at 2.11 Å. At a charge of +2, it has 6 O at 1.93 to 2.10 Å, where Bi had 6 O at 2.11 Å, and lies 0.4 Å off the site.", "At a charge of +1, DD-RSH-CAM leaves a force of 0.9 eV/Å, net of any in the perfect cell, on an atom, so that state might gain up to some tenths of an eV by relaxing. With self-interaction taken out, the study in r²SCAN traps a hole 0.91 eV from the valence-band top, at a charge of +1. Methods can differ by half an eV or more on such a carrier, even on one structure."], "on_the_method": {"known_error": "This sort of defect wasn't checked systematically, but donors' levels deeper than 0.1 eV were 0.4 eV from measured ones on average, and anion vacancies' 0.2 eV."}}, "run_times": {"this_property": ["Our DFT code, r²SCAN DFPT permittivity and Born charges with their ground state (18 atoms, 75 k-points, further k-points of its own for the field's response): 16 s on 16 vCPUs (AMD EPYC).", "Our DFT code, RPA@r²SCAN dielectric matrix at one q-point with its ground state (18 atoms, 4 k-points, 1,251 empty bands, 150 eV screening cutoff): 27 s on 16 vCPUs (AMD EPYC).", "Our DFT code, DD-RSH-CAM single point (18 atoms, 48 k-points): 47 s on 16 vCPUs (AMD EPYC).", "Our DFT code, DD-RSH-CAM's screened stand-in single point with band energies (18 atoms, 48 k-points, bands at 1 k-point): 82 s on 16 vCPUs (AMD EPYC).", "Our DFT code, r²SCAN single point (18 atoms, 48 k-points): 9 s on 4 vCPUs (AMD EPYC).", "Our DFT code, HSE06 single point with band energies (18 atoms, 48 k-points, bands at 1 k-point): 61 s on 16 vCPUs (AMD EPYC).", "Our DFT code, r²SCAN single point with band energies (18 atoms, 75 k-points, bands at 4 k-points): 12 s on 4 vCPUs (AMD EPYC).", "Our DFT code, r²SCAN DFPT Γ-point phonons, permittivity and Born charges with their ground state (18 atoms, 75 k-points, further k-points of its own for the field's response): 55 s on 16 vCPUs (AMD EPYC).", "pydefect, finite-size charge corrections, 21 runs: 2 to 3 s each on 4 vCPUs, summing to 53 s.", "Its runs, timed or not, include those on the perfect crystal, and the semilocal search for the defect's structures."]}}